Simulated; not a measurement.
{"formula": "CsCuCdF6", "space_group": "Imma", "property": "altermagnetism and spin splitting", "method": {"name": "r²SCAN", "program": "dft", "known_error": "Its classing of a given order agreed with a second analysis for all 137 antiferromagnets in our tests, and r²SCAN overstated the largest splitting by 40% in the one metal that we set against photoemission (Yang et al., arXiv:2405.12575)."}, "notes": ["The remaining notes are on the crystal's structure and ground state.", "r²SCAN can choose the wrong magnetic order, or give one to a crystal that really has none."], "caution": "The crystal's structure or ground state is in some doubt; see the notes after the results.", "values": {"is_altermagnet": true, "largest_spin_moment_within_a_sphere_μB": 1.16, "wave_type": "d", "mean_splitting_in_the_top_1_eV_of_filled_states_eV": 0.038, "mean_splitting_in_the_bottom_1_eV_of_empty_states_eV": 0.013, "largest_splitting_in_those_filled_states_eV": 0.307, "is_clearly_below_other_sorts_of_order": true, "best_other_order_less_best_altermagnet_meV_per_magnetic_atom": 2.1}, "structure": {"cell": {"a": 7.484, "b": 7.66, "c": 10.278}, "sites": [["Cs", "4e", 0, 0.25, 0.6037], ["Cu", "4c", 0.25, 0.25, 0.25], ["Cd", "4a", 0, 0, 0], ["F", "4e", 0, 0.25, 0.2606], ["F", "4e", 0, 0.25, 0.9001], ["F", "16j", 0.2405, 0.0769, 0.1208]], "relaxed_in": "r²SCAN", "starting_structure": "a calculated one from the Alexandria database"}, "ground_state": {"method": "r²SCAN", "program": "dft", "energy_above_hull_meV_per_atom": 0, "magnetic_order": "antiferromagnetic"}, "notes_on_the_results": {"notes": ["In the calculated order, spins are opposed in all of the Cu–Cu pairs at 3.74 Å. The real crystal's pattern can be another.", "It is an altermagnet, of d-wave type. No translation or inversion takes one spin's atoms to the other's, but a twofold rotation does. So the two spins' bands are split, with a sign that changes across two surfaces through Γ. Of the orders that were searched, the best that isn't an altermagnet lies 4.1 meV per Cu higher. That compares the best order of each sort on the structure and k-points of the search's rougher runs, and so leaves out what each gains by relaxing. An order that alternates from cell to cell is no altermagnet. For each of the 4 distinct ways to double the cell, the one that is most like this order was also run, with no atom moved from this order's own relaxed structure. The lowest of those, which alternates across the (011) planes, lies 2.1 meV per Cu higher. The energy that is given for the best other order counts the lowest of the doubled cells too.", "The splittings leave out spin–orbit coupling, and are between each band and the same band of the other spin at its k-point. A mean splitting is over a mesh of 251 k-points that is skewed to keep off the planes where symmetry allows no splitting. The largest splitting found in the top 1 eV of the filled states is 0.31 eV, between −0.31 and 0.00 eV from the valence top, at the zone-boundary point k = (0.5, 0, 0.5). Bands are paired in order of energy, which understates a splitting where they cross. Here k is in the reciprocal axes of the conventional cell.", "The remaining notes are on the crystal's structure and ground state.", "Without a U, the gap in r²SCAN of a compound with moments on an open d shell can be several times too narrow."]}, "run_times": {"this_property": ["r²SCAN single point with band energies (18 atoms, 5×5×5 k-mesh, bands at 125 k-points, spin-polarised): 67 s on 16 vCPUs (Intel Xeon).", "r²SCAN single point, 5 runs (spin-polarised): from 19 s (18 atoms, 4×4×4 k-mesh) to 32 s (36 atoms, 32 k-points) on 16 vCPUs (Intel Xeon), summing to 2.2 min.", "Together these used 53 vCPU-minutes."]}}